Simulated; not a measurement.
{"formula": "GaAlAs2", "space_group": "P-4m2", "property": "point defect", "of": {"defect": "As vacancy"}, "method": {"name": "r²SCAN supercell at one k-point, searched from several starting structures in PBEsol, corrected for its size, and set against HSE06's band edges, with the energies of the states that are stable or nearly so from a larger supercell of 96 atoms", "program": "VASP 6.6.1, with our DFT code for the band edges and the permittivity, and pydefect 0.10.1 for the correction", "known_error": "Seven anion vacancies' levels were 0.6 eV from measured ones on average; formation energies were 0.5 eV off for Schottky and Frenkel pairs, nearly all in halides, and a like calculation of neutral oxygen vacancies was 0.8 eV off; those tests had no larger supercell."}, "notes": ["Charges from +3 to −3 were calculated, in a supercell of 48 atoms whose images lie 10.6 Å apart. There, at one mean-value k-point, away from Γ, VASP relaxed 20 defect structures with PBEsol, and then, with r²SCAN, the best at each charge that the defect held. A relaxation stops, often at its first step in the second functional, once it is predicted to gain under 4 meV more in the first or 8 meV in the second, and that gain is counted. One that runs out of steps may have up to 50 meV left. The size correction (after Kumagai and Oba) uses a static permittivity of 11.7 to 11.8 by axis.", "The remaining notes are on the crystal's structure and ground state.", "The gap in r²SCAN is typically 20 to 30% too narrow, by our tests."], "caution": "Some of these results are doubtful; see the notes after them.", "values": {"host_band_gap_eV": 1.84, "stable_charges": [3, 1, 0, -1, -2, -3], "further_charges_may_be_stable": true, "transition_levels": [{"charges": "+3/+1", "above_valence_band_eV": 0.1, "below_conduction_band_eV": 1.74}, {"charges": "+1/0", "above_valence_band_eV": 1.0, "below_conduction_band_eV": 0.84}, {"charges": "0/-1", "above_valence_band_eV": 1.14, "below_conduction_band_eV": 0.7}, {"charges": "-1/-2", "above_valence_band_eV": 1.43, "below_conduction_band_eV": 0.41}, {"charges": "-2/-3", "above_valence_band_eV": 1.73, "below_conduction_band_eV": 0.12}], "formation_energy_with_fermi_level_at_valence_band_top_eV": {"+3": 1.97, "+2": 2.12, "+1": 2.17, "0": 3.17, "-1": 4.31, "-2": 5.74, "-3": 7.47}, "formation_energy_with_fermi_level_in_mid_gap_eV": 3.09, "growth_for_these_energies": {"favours_the_defect": "most", "chemical_potentials_from_elements_at_0_K_eV": {"As": -0.91}, "in_equilibrium_with": ["elemental Ga", "solid AlAs from the Materials Project"]}, "opposite_growth": {"chemical_potentials_from_elements_at_0_K_eV": {"As": 0.0}, "in_equilibrium_with": ["elemental As"], "adds_to_formation_energy_eV": 0.91}, "unpaired_electrons": {"+3": 0, "+1": 0, "0": 1, "-1": 0, "-2": 1, "-3": 0}, "capture_of_a_carrier": {"charge_before": 0, "captures": "hole", "zero_phonon_line_eV": 1.0, "relaxation_energy_eV": 0.35, "mean_phonon_energy_meV": 21, "huang_rhys_factor": 17.2, "classical_barrier_to_nonradiative_capture_eV": 0.3, "emission_peak_if_radiative_eV": 0.65, "emission_width_at_300_K_eV": 0.33}}, "structure": {"cell": {"a": 4.013, "c": 5.668}, "sites": [["Ga", "1a", 0, 0, 0], ["Al", "1c", 0.5, 0.5, 0.5], ["As", "2g", 0, 0.5, 0.2507]], "relaxed_in": "r²SCAN", "starting_structure": "an ordered model of a disordered alloy, made by putting other elements into a structure from the Materials Project or the Crystallography Open Database and relaxing it with the learned potential PET-OMat"}, "ground_state": {"method": "r²SCAN", "program": "our DFT code", "energy_above_hull_meV_per_atom": 4, "magnetic_order": "none"}, "notes_on_the_results": {"notes": ["Aligned by the mean electrostatic potential, HSE06's valence-band top lies 0.20 eV below r²SCAN's, and its conduction-band bottom 0.19 eV above r²SCAN's, whose gap is 1.45 eV with the supercell's settings. Unless it is said below, a deep level stays put while those edges move, so its depth changes by that edge's shift.", "With r²SCAN, VASP also relaxed the states that are stable or nearly so in a larger supercell, of 96 atoms whose images lie 13.9 Å apart, and corrected them likewise. That changed their energies by +0.04 eV at +3, +0.03 eV at +2, +0.05 eV at +1, +0.02 eV at 0, +0.10 eV at −1, −0.24 eV at −2 and −0.23 eV at −3. The results include those changes, while the structures, the relaxation that follows a capture and any other state's energy are the first cell's. Counting from the valence-band top, the first cell alone gave (+3/+1) at 0.09 eV; (+1/0) at 1.04 eV; (0/−1) at 1.05 eV; (−1/−3) at 1.75 eV.", "The level (+3/+1) takes more than one electron at once, but there the charge +2 lies 0.05 eV higher, so near that a negative U isn't shown.", "At a charge of +3, its 2 nearest Al (at first 2.45 Å away) move about 0.55 Å outwards, and its 2 nearest Ga (at first 2.46 Å away) move about 0.55 Å outwards. At a charge of +1, its 2 nearest Al (at first 2.45 Å away) move about 0.3 Å inwards, and its 2 nearest Ga (at first 2.46 Å away) move by 0.1 to 0.3 Å outwards. At a charge of 0, with one unpaired electron and 39% of the atoms' spin on two Ga, its 2 nearest Al (at first 2.45 Å away) move about 0.4 Å inwards, and its 2 nearest Ga (at first 2.46 Å away) move about 0.05 Å inwards. At a charge of −1, its 2 nearest Al (at first 2.45 Å away) move about 0.35 Å inwards, and its 2 nearest Ga (at first 2.46 Å away) move about 0.3 Å inwards. At a charge of −2, with one unpaired electron and 64% of the atoms' spin on two Ga and two As, one Al atom nearby moves 1.1 Å towards the site, and then has 1 Al at 2.70 Å, 3 As at 2.72 to 2.82 Å and 2 Ga at 2.85 to 2.96 Å.", "These energies put the crystal 4 meV per atom above its competing phases of other formulas, which is within the functional's error, so it is taken as level with them, which narrows the chemical potentials' range or fixes them.", "At a charge of 0 the defect can capture a hole from the valence-band top, which frees 1.00 eV. The atoms then move, by 4.4 amu^½ Å in mass-weighted distance, and give 0.35 eV to phonons, so the emission peaks at 0.65 eV. Of that relaxation, 0.04 eV is the correction for the cell's size, mostly for the ions' polarisation beyond it. The motion and its forces are only those within the cell. By the forces that set off that motion, the phonons' mean energy is 21 meV, and so the Huang–Rhys factor is 17. That makes the band 0.20 eV wide at half its height in the cold, and 0.33 eV at 300 K. The two states' parabolas cross 0.30 eV up, which is the classical barrier to capture without light. Any error in HSE06's gap passes into these energies. Stiff modes rule the phonons' mean energy, so the Huang–Rhys factor is a lower bound. In our tests in GaN, this method's emission peaks were 0.15 to 0.9 eV too low.", "That near the valence-band top, and at so high a charge, (+3/+1) may not lie in the gap at all, given the error of the correction for the cell's size. That near the conduction-band bottom, and at so high a charge, (−2/−3) may not lie in the gap at all, given the error of the correction for the cell's size.", "The size correction reaches 1.8 eV in the first supercell, so the energy at a charge of −3 is less sure. The level (+3/+1) lies inside r²SCAN's own valence band, and would leave the gap if it moved with that edge to HSE06's. The level (−2/−3) lies inside r²SCAN's own conduction band, and would leave the gap if it moved with that edge to HSE06's. The charge 0 is stable by only 0.07 eV, which is within this method's error, so it may not be stable at all. Its structure at a charge of −3 isn't described here, and may differ by bonds that are broken or made. Only the nearest neighbours are listed, so longer bonds may be left out.", "Another form of this crystal is 1 meV per atom lower, so this one may be unstable to a distortion that this supercell can't hold."]}, "run_times": {"this_property": ["Our DFT code, r²SCAN single point (4 atoms, 96 k-points): 5 s on 4 vCPUs (AMD EPYC).", "Our DFT code, HSE06 single point with band energies (4 atoms, 245 k-points, bands at 2 k-points): 21 s on 16 vCPUs (AMD EPYC).", "Our DFT code, r²SCAN single point with band energies (4 atoms, 245 k-points, bands at 4 k-points): 5 s on 4 vCPUs (AMD EPYC).", "Our DFT code, r²SCAN DFPT Γ-point phonons, permittivity and Born charges with their ground state (4 atoms, 150 k-points, 968-point k-mesh for the density and further k-points of its own for the field's response): 52 s on 4 vCPUs (AMD EPYC).", "pydefect, finite-size charge corrections, 31 runs: 2 to 4 s each on 4 vCPUs, summing to 65 s.", "Its runs, timed or not, include those on the perfect crystal, and any on an element, but not those behind its hull of competing phases."]}}